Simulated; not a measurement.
{"stack_from_the_bottom_up": "W(110) | 1 atomic plane of Mo(110) | W(110)", "subject": "The electrical resistance and the adhesion of a thin crystalline layer between two conductors, as at the floor of a via in a chip's wiring.", "series": ["Conductors on both sides of 1 atomic plane of Mo(110) (what changes is the conductor, and with it the match of the lattices)", "Films of Mo(110) between two crystals of W(110) (what changes is the film's thickness)"], "method": {"structure": "Plane-wave PAW r²SCAN in our DFT code, at 0 K, with a smooth cutoff centred on 450 eV and no spin–orbit coupling. The slab has 44 atoms and 28 Å², with vacuum beyond it and a dipole correction. Its crystals share one plane lattice, at which each bulk was relaxed along the normal. Each lead's outer planes keep that bulk's spacing, and the upper ones move as one block. The rest was relaxed with 30 k-points in the plane and 0.2 eV of Gaussian smearing, without spin.", "search": "The learned potentials PET-MAD-XS and PET-MAD proposed forms, in 360 relaxations and short anneals. Those varied each crystal's translation and twin, and the number of each lead's atoms at its face (by whole formula units), which come from or go to its bulk. 2 of 2 independent searches ended within 0.01 J/m² of PET-MAD's lowest. r²SCAN relaxed 1 form, and the lowest that kept both leads' crystals whole is given. The faces, their terminations and orientation, and the repeat were chosen, and not searched. The interfaces were kept sharp, so mixing and reaction weren't tried.", "resistance": "Landauer transmission at zero bias between two semi-infinite perfect crystals, from plane-wave PAW DFT in our DFT code, in r²SCAN, PBEsol, LAK (the meta-GGA of Lebeda, Aschebrock and Kümmel) and PBEsol+SOC (with spin–orbit coupling), all on one structure. The junction's potential comes from a slab of 84 atoms, with about 15 Å or more of each crystal, k-points that span 38 Å or more, a Gaussian smearing of 0.1 eV and no search for lower electronic states. In r²SCAN, PBEsol and LAK the program then solved that slab again with Fermi–Dirac occupations at 300 K, on k-points that it chose for an error of 2% in the resistance (576 inequivalent ones in r²SCAN, where the table of runs counts the first run's). Each crystal's potential comes from a bulk run of its own. The plane waves fade out smoothly around 450 eV in r²SCAN, 330 eV in PBEsol, 570 eV in LAK and 330 eV in PBEsol+SOC. The conductance per area, G, is averaged over the electrons' energies at 300 K, with the atoms at rest, and is summed over 2,409 inequivalent k-points in r²SCAN, which the program refined. With G₁ and G₂ the perfect crystals' ballistic conductances, the specific resistance is 1/G − (1/G₁ + 1/G₂)/2, a formula that takes the arriving electrons' directions to be randomised. 1 fΩ m² is 10⁻¹⁵ Ω m².", "adhesion": "The work of adhesion parts two materials. A bare lead is left with a perfect, pure face, for which any atoms come from or go to its bulk, and a film stays on its other side. The stack has the same layers from both ends, so only its upper side was parted. Each half keeps the stack's plane lattice, and was shaken and relaxed by r²SCAN, with no search for reconstructions. The energies are single points with 58 k-points and 0.15 eV of smearing, extrapolated to none, each with a search for lower electronic states, which tries other magnetic orders in r²SCAN only. PBEsol and RPBE use r²SCAN's structures, scaled evenly to their own mean volume of the two leads."}, "checks_and_errors": {"resistance": "This method missed its lab check. On sharp joins of 27 pairs of elemental metals, the main method differed from the resistances measured in cold, mostly sputtered multilayers by a factor of 1.8 on average, with 16 too high, and several off by over threefold. A magnet counted by a quarter of the sum of its two spins' resistances. Without the 4 pairs that mix most in those samples the mean factor was 1.6. Where two pairs' measurements differ by over 75%, it ordered them rightly 83% of the time. Through a layer of h-BN it was many orders of magnitude under the one measurement, whose transferred sheet may not have been in clean contact. We found no usable measurement for a conducting liner, a residue or a compound's join. As a second code, SIESTA with TBtrans repeated 88 of our smaller junctions in PBEsol, on the same structures and by the same formula. Of those, 53 had a liner or residue, and 81 were drawn at random. It gave no result on 2 more. It hadn't finished 2 more. Our DFT code's whole resistance differed from SIESTA's by a median 1.9%, and by at most 17%.", "adhesion": "Works of adhesion missed our lab check, on 12 similar pairs, nearly all with Cu. Clean cells at 0 K differed from the measurements, most of which were made hot, by 99% of their size on average (10 too high).", "our_tests_of_these_stacks": "In 12 stacks, longer leads with refined k-points moved the resistance by under 4%, but by 9% through graphene. In eight, denser k-points moved the work by under 1%. Relaxing 4 Å more of each lead moved the work by up to 3%, and the resistance by up to 4% in six joins and by 5, 9 and 21% through three crystalline films. In 11 such stacks drawn at random, a search of twice the effort from another seed found a form over 0.01 J/m² lower once, by 0.08 J/m². The match matters more: Mo(001) | TiN(001) | Mo(001) had about three times the resistance and twice the adhesion with Mo[100] along TiN[110], atom for atom, as with their cube axes aligned, at 8:9 cells.", "limits": "The film has no vacancies or grain boundaries, and its atoms are at rest, so it lacks a real film's own resistivity, and its resistance needn't rise with its thickness. A real liner is often amorphous, off its formula or oxidised. A small repeat has no widely spaced misfit dislocations, and fixes the crystals' orientation and strain."}, "layers_in_r²SCAN": {"lower W": {"crystal": "bcc", "surface_cells": 4, "principal_strains_in_the_plane_percent": [-0.2, -0.2], "strain_along_the_normal_percent": 0.2}, "Mo": {"crystal": "bcc", "surface_cells": 4, "principal_strains_in_the_plane_percent": [0.4, 0.4], "height_from_its_lowest_atom_to_its_highest_A": 0.0, "mean_and_largest_distance_of_an_atom_from_its_crystal's_site_A": [0.0, 0.0], "least_angle_between_its_closest_rows_and_those_of_the_crystal_below_deg": 0}, "upper W": {"crystal": "bcc", "surface_cells": 4, "principal_strains_in_the_plane_percent": [-0.2, -0.2], "strain_along_the_normal_percent": 0.2, "least_angle_between_its_closest_rows_and_those_of_the_crystal_below_deg": 0}, "atoms_added_to_the_lower_and_the_upper_lead's_perfect_face": [0, 0]}, "resistance": {"by_method": {"r²SCAN": {"specific_resistance_fOhm_m2": 0.0991, "conductance_per_fOhm_m2": 0.7481, "perfect_crystal's_ballistic_conductance_per_fOhm_m2": 0.808, "percent_of_channels_reflected": 7.42, "program's_estimate_of_the_k_sum's_error_in_the_conductance_percent": 0.7}, "PBEsol": {"specific_resistance_fOhm_m2": 0.0917, "conductance_per_fOhm_m2": 0.8229, "perfect_crystal's_ballistic_conductance_per_fOhm_m2": 0.89, "percent_of_channels_reflected": 7.54, "program's_estimate_of_the_k_sum's_error_in_the_conductance_percent": 0.8}, "LAK": {"specific_resistance_fOhm_m2": 0.124, "conductance_per_fOhm_m2": 0.6472, "perfect_crystal's_ballistic_conductance_per_fOhm_m2": 0.704, "percent_of_channels_reflected": 8.04, "program's_estimate_of_the_k_sum's_error_in_the_conductance_percent": 0.9}, "PBEsol+SOC": {"specific_resistance_fOhm_m2": 0.157, "conductance_per_fOhm_m2": 0.6666, "perfect_crystal's_ballistic_conductance_per_fOhm_m2": 0.744, "percent_of_channels_reflected": 10.5, "change_in_the_resistance_on_every_other_k_point_percent": 4.9}}, "range_across_methods_as_percent_of_their_mean": 55.3, "what_it_adds_to_a_via_of_10_by_10_nm_in_r²SCAN_ohm": 0.991}, "adhesion": {"Mo | upper W": {"work_of_adhesion_J_m2": {"r²SCAN": 6.64, "PBEsol": 6.78, "RPBE": 5.82}, "work_functions_of_the_parted_faces_in_r²SCAN_eV": {"lower half": 4.58, "upper half": 4.87}}}, "with_copper_for_comparison": {"Cu(111) | 1 atomic plane of Mo(110) | Cu(111)": {"specific_resistance_fOhm_m2": {"r²SCAN": 0.566, "PBEsol": 0.572, "LAK": 0.561}, "work_of_adhesion_J_m2": {"r²SCAN": 3.84, "PBEsol": 4.08, "RPBE": 3.08}}}, "bonds_and_charges_in_r²SCAN": {"lower W | Mo": {"spacing_of_the_two_first_layers_A": 2.23, "their_ranges_of_heights_A": [0.0, 0.0], "pairs_of_the_two_materials": {"W-Mo": {"shortest_A": 2.74, "within_3.48_A": {"per_nm2": 56.5, "mean_A": 2.95}}}, "atoms_at_the_interface": {"lower W": {"W": {"atoms": 4, "mean_bader_charge_e": -0.06}}, "Mo": {"Mo": {"atoms": 4, "mean_bader_charge_e": 0.11}}}}, "Mo | upper W": {"spacing_of_the_two_first_layers_A": 2.23, "their_ranges_of_heights_A": [0.0, 0.0], "pairs_of_the_two_materials": {"Mo-W": {"shortest_A": 2.74, "within_3.48_A": {"per_nm2": 56.5, "mean_A": 2.95}}}, "atoms_at_the_interface": {"Mo": {"Mo": {"atoms": 4, "mean_bader_charge_e": 0.11}}, "upper W": {"W": {"atoms": 4, "mean_bader_charge_e": -0.06}}}}, "the leads' deeper relaxed planes": {"lower W": {"W": {"atoms": 8, "mean_bader_charge_e": 0.01}}, "upper W": {"W": {"atoms": 8, "mean_bader_charge_e": 0.01}}}, "net_bader_charge_e_per_nm2": {"lower W": -0.8, "Mo": 1.6, "upper W": -0.8}}, "structure": {"about": "The relaxed slab. Its first 8 atoms and its next 8 are perfect crystal, which the lower and the upper lead continue.", "cell_A": [[5.4783, 0.0, 0.0], [-1.8261, 5.165, 0.0], [0.0, 0.0, 36.0]], "atoms_A": [["W", 0.0, 0.0, 8.744], ["W", -0.913, 2.583, 8.744], ["W", 2.739, 0.0, 8.744], ["W", 1.826, 2.583, 8.744], ["W", 0.913, 1.291, 6.5], ["W", 0.0, 3.874, 6.5], ["W", 3.652, 1.291, 6.5], ["W", 2.739, 3.874, 6.5], ["W", -0.913, 2.583, 26.683], ["W", 0.0, 0.0, 26.683], ["W", 1.826, 2.583, 26.683], ["W", 2.739, 0.0, 26.683], ["W", 3.652, 1.292, 28.927], ["W", 2.739, 3.874, 28.927], ["W", 0.913, 1.292, 28.927], ["W", 0.0, 3.874, 28.927], ["W", 0.912, 1.289, 15.479], ["W", -0.001, 3.871, 15.48], ["W", 3.651, 1.289, 15.48], ["W", 2.738, 3.871, 15.48], ["W", 1.825, 2.581, 13.233], ["W", 2.738, -0.002, 13.233], ["W", -0.914, 2.581, 13.233], ["W", -0.001, -0.002, 13.233], ["W", 2.739, 3.873, 10.991], ["W", 3.652, 1.29, 10.991], ["W", -0.001, 3.873, 10.992], ["W", 0.912, 1.29, 10.991], ["Mo", 1.825, 2.58, 17.714], ["Mo", 2.738, -0.003, 17.714], ["Mo", -0.915, 2.58, 17.714], ["Mo", -0.002, -0.003, 17.714], ["W", 3.651, 1.289, 19.948], ["W", 2.738, 3.871, 19.948], ["W", 0.912, 1.289, 19.948], ["W", -0.001, 3.871, 19.948], ["W", 2.739, -0.002, 22.194], ["W", 1.826, 2.581, 22.194], ["W", -0.001, -0.002, 22.194], ["W", -0.914, 2.581, 22.194], ["W", 0.0, 3.873, 24.436], ["W", 0.913, 1.29, 24.436], ["W", 2.739, 3.873, 24.436], ["W", 3.652, 1.29, 24.436]]}, "run_times": ["r²SCAN relaxation of a bulk crystal, in our DFT code, 2 runs (1 atoms): 4 to 5 s each on 8 vCPUs (AMD EPYC).", "r²SCAN relaxation of the bulk crystals on their common plane lattice, in our DFT code (1 atoms): 66 s on 16 vCPUs (Intel Xeon).", "search for the stack's forms with the learned potentials PET-MAD-XS and PET-MAD, 2 runs (44 atoms): 153 to 218 s each on 16 vCPUs (AMD EPYC, Intel Xeon).", "r²SCAN relaxation of the stack, in our DFT code (44 atoms): 285 s on 16 vCPUs (Intel Xeon).", "r²SCAN single point, in our DFT code, 3 runs (20 to 44 atoms): 229 to 722 s each on 16 vCPUs (AMD EPYC, Intel Xeon).", "r²SCAN relaxation of one of the parted halves, in our DFT code, 2 runs (20 to 24 atoms): 51 s each on 16 vCPUs (AMD EPYC 9755, Intel Xeon 6975P-C).", "PBEsol relaxation of a bulk crystal, in our DFT code (1 atoms): 4 s on 8 vCPUs (AMD EPYC).", "PBEsol single point, in our DFT code, 3 runs (20 to 44 atoms): 155 to 754 s each on 16 vCPUs (Intel Xeon, Intel Xeon 6975P-C).", "RPBE relaxation of a bulk crystal, in our DFT code (1 atoms): 5 s on 8 vCPUs (AMD EPYC).", "RPBE single point, in our DFT code, 3 runs (20 to 44 atoms): 238 to 380 s each on 16 vCPUs (Intel Xeon, Intel Xeon 6975P-C).", "r²SCAN transmission in our DFT code, 2 runs (84 atoms): 44 to 699 s each on one H100.", "PBEsol transmission in our DFT code, 2 runs (84 atoms): 31 to 354 s each on one H100.", "LAK transmission in our DFT code, 2 runs (84 atoms): 72 to 1,772 s each on one H100.", "PBEsol+SOC transmission in our DFT code (84 atoms): 119 s on one H100."]}